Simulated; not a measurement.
{"formula": "Ba6Cu2Al", "space_group": "Immm", "property": "relaxed structure and formation energy", "method": {"name": "r²SCAN", "program": "dft", "known_error": "On alloys and other crystals with few anions or none in our tests, it missed measured formation enthalpies by 0.05 eV per atom and volumes by 1.5% on average. Its competing phases and elements may have used any of our builds. Put on one zero, their energies agreed within 0.13 meV per atom in nine of ten, but about one magnetic run in fifty ended in another state."}, "notes": ["A learned potential took the relaxation's first steps, and DFT finished it. No distortion of lower symmetry was looked for, except any that an order of spins or orbitals brings, so the crystal may be unstable against one.", "The hull is built from a list of measured and predicted phases of these elements, in the same method. Most of those were relaxed by a learned potential and then loosely by DFT, which in a few left the potential's cell as it was.", "In our tests the cohesive energies of 22 transition metals missed by 0.4 eV per atom on average, and a compound carries its elements' errors in proportion.", "The states at the Fermi level are averaged over about 0.1 eV.", "A label such as Ba1 counts that element's sites, in the structure's order.", "The formation energy is relative to bcc Ba, fcc Cu and fcc Al.", "Our list of phases has no other structure of this formula, so none was compared.", "r²SCAN can give a metal moments that are too large, or that the real one lacks, and can choose the wrong order."], "structure": {"cell": {"a": 10.826, "b": 11.709, "c": 11.763}, "sites": [["Ba", "8l", 0, 0.3216, 0.2438], ["Ba", "8m", 0.1839, 0, 0.1621], ["Ba", "8n", 0.2778, 0.3291, 0], ["Cu", "4g", 0, 0.1805, 0], ["Cu", "4i", 0, 0, 0.3969], ["Al", "2b", 0, 0.5, 0.5], ["Al", "2d", 0.5, 0, 0.5]], "relaxed_in": "r²SCAN", "before_relaxation": {"source": "a guess, made by putting other elements into a known structure and scaling its cell", "space_group": "Immm", "cell": {"a": 10.74, "b": 11.582, "c": 11.701}, "sites": [["Ba", "8l", 0, 0.3141, 0.2449], ["Ba", "8m", 0.1884, 0, 0.1671], ["Ba", "8n", 0.2779, 0.3252, 0], ["Cu", "4g", 0, 0.1725, 0], ["Cu", "4i", 0, 0, 0.3957], ["Al", "2b", 0, 0.5, 0.5], ["Al", "2d", 0.5, 0, 0.5]]}}, "values": {"formation_energy_eV_per_atom": -0.016, "energy_above_hull_meV_per_atom": 83, "cohesive_energy_eV_per_atom": 2.64, "band_gap_eV": 0.0, "states_at_fermi_level_per_eV_per_atom": 0.8, "unenhanced_sommerfeld_coefficient_mJ_per_K2_per_mol_of_atoms": 1.89, "density_g_per_cm3": 4.36, "volume_Å3_per_atom": 41.42, "magnetic_order": "ferromagnetic", "kind_of_order_is_decided_in_this_method": true, "net_moment_μB_per_formula_unit": 0.09, "dimensions_of_bonding": 3, "is_polar": false, "nearest_neighbours_Å": {"Cu–Cu": 2.43, "Ba–Cu": 3.31, "Ba–Al": 3.55}, "neighbours": {"Ba1": "2 Cu at 3.31 and 4.17 Å, 2 Al at 3.55 and 3.67 Å and 9 Ba at 4.16 to 4.37 Å", "Ba2": "3 Cu (1 at 3.40 and 2 at 3.47 Å), 10 Ba at 3.81 to 4.47 Å and 1 Al at 3.92 Å", "Ba3": "3 Cu (2 at 3.36 and 1 at 3.47 Å), 1 Al at 3.61 Å and 9 Ba at 4.00 to 4.47 Å", "Cu1": "8 Ba (2 at 3.31 and 6 at 3.47 Å)", "Cu2": "1 Cu at 2.43 Å and 8 Ba (4 at 3.36, 2 at 3.40 and 2 at 4.17 Å)", "Al1": "8 Ba (4 at 3.67 and 4 at 3.92 Å)", "Al2": "8 Ba (4 at 3.55 and 4 at 3.61 Å)"}, "shortest_distances_of_other_pairs_Å": {"Cu–Al": 3.74}, "lowest_mixture_of_other_formulas": [{"formula": "Ba", "share_of_atoms": 0.556}, {"formula": "BaCu2Al", "space_group": "R-3m", "share_of_atoms": 0.444, "formation_energy_eV_per_atom": -0.224, "structure_is_by_analogy": true}], "energy_above_that_mixture_meV_per_atom": 83}, "run_times": {"relaxation_and_ground_state": ["The learned potential PET-MAD, first guess at the structure, which DFT may not use (18 atoms): 11 s on 4 vCPUs (AMD EPYC).", "r²SCAN single point (18 atoms, 16 k-points, spin-polarised): 67 s on 4 vCPUs (AMD EPYC).", "r²SCAN single point, 5 runs (light settings): from 8 s (18 atoms, 72 k-points) to 2.3 min (36 atoms, 32 k-points, spin-polarised) on 16 vCPUs, summing to 5.1 min.", "r²SCAN relaxation, 4 runs (18 atoms): from 18 s (5×5×5 k-mesh, 2 steps) to 2.0 min (72 k-points, spin-polarised, 6 steps) on 16 vCPUs (AMD EPYC), summing to 3.9 min.", "r²SCAN single point with band energies (18 atoms, 5×5×5 k-mesh, bands at 70 k-points, spin-polarised): 74 s on 16 vCPUs (AMD EPYC).", "Together these used 2.8 vCPU-hours."]}}